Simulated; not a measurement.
{"formula": "Cu2MnSiTe4", "space_group": "I-42m", "property": "lattice thermal conductivity", "of": {"temperature_K": 600}, "method": {"name": "the phonons' Boltzmann equation with three-phonon, four-phonon and isotope scattering but none by spins, and wave-like tunnelling between branches, on forces from r²SCAN+rVV10", "program": "The DFT code, phono3py 4.13 and FourPhonon 1.3, with our own scripts for the force constants", "known_error": "In our test of r²SCAN near 300 K on 44 crystals that are bonded in three dimensions, it lay typically 13% above single crystals' measured values and 50% above polycrystals', and one in ten was off by a factor of 2. None of those was a metal or a magnet, or held hydrogen."}, "notes": ["The crystal is taken as perfectly ordered, and any mixing of its elements on one kind of site, as in a solid solution, would usually lower the conductivity, and greatly if their masses differ widely.", "The conductivity is a mean over directions, for the perfect lattice as it is at 0 K, whether or not that survives to this temperature.", "The force constants were fitted to the forces in 68 randomly displaced supercells, with Born charges found by perturbation theory with PBEsol+U, on the crystal as relaxed in that, with a U of 3.9 eV on Mn.", "The strongest bonds set the cubic forces' share, which says little of a loosely held atom.", "The carriers' medians are weighted by the heat that each mode carries, and that of the free path needn't be the product of the other two. These medians follow whichever modes still carry the heat, so more scattering can raise them.", "Branches are counted from the lowest at each wavevector.", "The phonons' mesh has 1,210 wavevectors, and a listed mode's share of the heat is that of all its equivalent wavevectors together. The modes nearest Γ also stand for the longer waves that the mesh misses, so their shares, and those of the lowest frequencies, depend on the mesh. The four-phonon rates are sampled at random, so the lifetime and share of a mode that is scattered mostly that way can be far off.", "Tunnelling between branches is in the conductivity, and is left out of the shares of the heat and of the medians.", "The heat capacity and the diffusivity too are the vibrations' alone.", "Wavevectors q are in the reciprocal axes of the conventional cell.", "The values leave out spin–orbit coupling.", "The remaining notes are on the crystal's structure and ground state.", "Without a U, the gap in r²SCAN+rVV10 of a compound with moments on an open d shell can be several times too narrow.", "With spin–orbit coupling a gap in r²SCAN+rVV10 is usually too narrow, so it needn't be nearer the real one than the gap without.", "r²SCAN+rVV10 can choose the wrong magnetic order, or give one to a crystal that really has none."], "values": {"conductivity_W_per_m_K": 2.7, "conductivity_by_axis_W_per_m_K": {"a": 2.9, "b": 2.9, "c": 2.5}, "isotopically_pure_conductivity_W_per_m_K": 2.8, "conductivity_in_100_nm_grains_W_per_m_K": 1.6, "conductivity_by_axis_within_one_100_nm_grain_W_per_m_K": {"a": 1.8, "b": 1.8, "c": 1.4}, "frequency_below_which_heat_is_carried_in_100_nm_grains_cm-1": {"50%": 38, "90%": 92}, "percent_of_heat_by_the_lowest_three_branches_in_100_nm_grains": 66, "lattice_thermal_diffusivity_mm2_per_s": 1.8, "isochoric_heat_capacity_MJ_per_m3_K": 1.52, "heat_carriers": {"median_free_path_nm": 62, "median_speed_km_per_s": 1.9, "median_lifetime_ps": 27, "percent_of_heat_capacity_that_carries_half_the_heat": 0.59}, "frequency_below_which_heat_is_carried_cm-1": {"50%": 30, "90%": 74}, "percent_of_heat_by_frequency_cm-1": {"0 to 20": 31, "20 to 30": 23, "30 to 40": 16, "40 to 50": 9, "50 to 60": 4, "60 to 70": 5, "70 to 80": 3, "80 to 90": 2, "90 to 100": 2, "over 100": 5}, "percent_of_heat_by_branch": {"1": 30, "2": 30, "3": 19, "4": 2, "5": 3, "6": 5, "7 to 24": 12}, "modes_that_carry_the_most_heat": [{"branch": 2, "at": "q = (1/11, 0, 0)", "equivalent_wavevectors": 4, "frequency_cm-1": 12, "speed_km_per_s": 2.2, "lifetime_ps": 220, "percent_of_heat": 4.8}, {"branch": 3, "at": "q = (1/11, 0, 0)", "equivalent_wavevectors": 4, "frequency_cm-1": 18, "speed_km_per_s": 3.6, "lifetime_ps": 85, "percent_of_heat": 4.7}, {"branch": 1, "at": "q = (1/11, 0, 0)", "equivalent_wavevectors": 4, "frequency_cm-1": 11, "speed_km_per_s": 2.2, "lifetime_ps": 170, "percent_of_heat": 3.6}, {"branch": 1, "at": "q = (1/11, 0, 1/5)", "equivalent_wavevectors": 8, "frequency_cm-1": 12, "speed_km_per_s": 1.6, "lifetime_ps": 180, "percent_of_heat": 3.6}, {"branch": 3, "at": "q = (1/11, 0, 1/5)", "equivalent_wavevectors": 8, "frequency_cm-1": 30, "speed_km_per_s": 3.8, "lifetime_ps": 30, "percent_of_heat": 3.3}, {"branch": 2, "at": "q = (1/11, 0, 1/5)", "equivalent_wavevectors": 8, "frequency_cm-1": 18, "speed_km_per_s": 2.2, "lifetime_ps": 70, "percent_of_heat": 2.8}, {"branch": 3, "at": "q = (1/11, 1/11, 0)", "equivalent_wavevectors": 4, "frequency_cm-1": 28, "speed_km_per_s": 3.9, "lifetime_ps": 47, "percent_of_heat": 2.6}, {"branch": 3, "at": "q = (0, 0, 1/5)", "equivalent_wavevectors": 2, "frequency_cm-1": 21, "speed_km_per_s": 3.6, "lifetime_ps": 74, "percent_of_heat": 2.4}], "heat_capacity_weighted_anharmonic_linewidth_percent_of_frequency": 3.7, "that_linewidth_without_four_phonon_scattering_percent": 1.5, "cubic_forces_at_classical_thermal_displacements_percent_of_harmonic": 30, "four_phonon_percent_of_heat_carrying_phonons_scattering": 28, "tunnelling_percent_of_conductivity": 4}, "structure": {"cell": {"a": 6.048, "c": 11.737}, "sites": [["Cu", "4d", 0, 0.5, 0.25], ["Mn", "2a", 0, 0, 0], ["Si", "2b", 0, 0, 0.5], ["Te", "8i", 0.2368, 0.2368, 0.3687]], "relaxed_in": "r²SCAN+rVV10", "starting_structure": "a calculated one from the Materials Project"}, "ground_state": {"method": "r²SCAN+rVV10", "program": "dft", "energy_above_hull_meV_per_atom": 23, "magnetic_order": "antiferromagnetic"}, "notes_on_the_results": {"notes": ["The forces are those of the antiferromagnetic state that was calculated, at 0 K. Its spins then have less symmetry than the crystal, so the fit averages the force constants over their domains, and misses the harmonic forces by 0.9%. Heat that the spins carry is left out, and so is their scattering of phonons. That scattering would lower the lattice's part, above all where the spins are disordered. In our test at 300 K, MnF₂, MnO and MnTe, and NiO and Fe₂O₃ with a U, came out at 0.7 to 1.4 times their measured conductivities, but Cr₂O₃ at 3.4 times.", "The conductivity would be 44% higher without four-phonon scattering, and 1% lower in the relaxation-time approximation.", "Our own correction for the longest sound waves, which phono3py's mesh samples poorly, gives 14% of the conductivity.", "The grains' walls are taken to scatter every phonon. The conductivity in grains includes 0.11 W/(m K) of tunnelling, which was calculated again with the walls' scattering added to the modes' widths. The values by axis within one grain include tunnelling.", "Tunnelling isn't calculated again for the mean values without four-phonon scattering and with one isotope of each element, but is held at 0.11 W/(m K).", "By the fitted force constants, the lowest optical mode at Γ is 48 cm⁻¹, moving the atoms mostly perpendicular to c, with 62% of its kinetic energy on Te, 20% on Cu and 16% on Mn; and the lowest mode of the waves that double the cell, at q = (1/2, 1/2, 0), is 36 cm⁻¹, moving the atoms mostly perpendicular to c, with 62% of its kinetic energy on Te and 38% on Cu. Under 40 cm⁻¹ the fit can be off by tens of cm⁻¹, and can hide a weak instability. A mode can be low because its atoms are heavy, so these shares needn't show which atom is held most loosely.", "A separate calculation of its harmonic spectrum, by frozen waves, found no imaginary mode at its own wavevectors."]}, "run_times": {"this_property": ["Drawing of randomly displaced supercells: 1 s on 4 vCPUs (AMD EPYC).", "r²SCAN+rVV10 single point, 72 runs (spin-polarised): from 28 s (64 atoms, 3 k-points) to 2.7 min (80 atoms, 16 k-points) on 16 vCPUs (AMD EPYC), summing to 73 min.", "PBEsol+U single point (16 atoms, 24 k-points, spin-polarised): 20 s on 4 vCPUs (AMD EPYC).", "PBEsol+U single point, 2 runs (16 atoms, spin-polarised): 19 s (98 k-points) and 23 s (120 k-points) on 16 vCPUs (AMD EPYC).", "PBEsol+U relaxation (16 atoms, 60 k-points, spin-polarised, 5 steps): 16 s on 16 vCPUs (AMD EPYC).", "PBEsol+U single point with band energies, 2 runs (16 atoms, 98 k-points, spin-polarised): 23 s (bands at 5 k-points) and 51 s (bands at 102 k-points) on 16 vCPUs (AMD EPYC).", "PBEsol+U DFPT permittivity and Born charges with their ground state (16 atoms, 98 k-points, 196-point k-mesh for the density and further k-points of its own for the field's response, spin-polarised): 4.2 min on 32 vCPUs (AMD EPYC).", "phono3py and FourPhonon, phonon Boltzmann transport with three-phonon scattering and randomly sampled four-phonon processes, after a fit of force constants to given forces (8 atoms, 1,210 three-phonon q-points): 5.1 min on 16 vCPUs (AMD EPYC).", "Together these used 24 vCPU-hours."]}}